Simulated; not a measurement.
{"formula": "TiGeO4", "space_group": "I-4m2", "property": "band gap", "method": {"name": "HSE06, without phonons or spin–orbit coupling, but for the values that name the coupling", "program": "dft"}, "notes": ["Coordinates of k are in the reciprocal axes of the conventional cell."], "structure": {"cell": {"a": 3.702, "c": 9.611}, "sites": [["Ti", "2a", 0, 0, 0], ["Ge", "2c", 0, 0.5, 0.25], ["O", "4e", 0, 0, 0.2089], ["O", "4f", 0, 0.5, 0.0539]], "relaxed_in": "r²SCAN", "starting_structure": "a calculated one from the Alexandria database"}, "values": {"band_gap_eV": 4.03, "gap_type": "indirect", "valence_top_at": "zone-boundary point k = (0.5, 0.5, 0.5)", "conduction_bottom_at": "Γ", "least_direct_gap_eV": 4.28, "least_direct_gap_at": "zone-boundary point k = (0, 0, 1)", "band_gap_with_spin_orbit_eV": 4.02}, "ground_state": {"method": "r²SCAN", "program": "dft", "energy_above_hull_meV_per_atom": 57, "band_gap_eV": 2.83, "magnetic_order": "none"}, "notes_on_the_results": {"notes": ["The gap with spin–orbit coupling is HSE06's, less the 0.01 eV that the coupling takes from the gap in r²SCAN on this structure."], "on_the_method": {"known_error": "In our tests on 35 oxides of early transition metals to which it gave over 4 eV, HSE06's gap was always wider than the measured one, mostly an edge of absorption, by 1.0 eV on average."}}, "run_times": {"this_property": ["HSE06 single point with band energies (6 atoms, 147 k-points, bands at 4 k-points): 13 s on 16 vCPUs (AMD EPYC).", "r²SCAN+SOC single point with band energies (6 atoms, 147 k-points, with a search for the band edges over many further k-points): 12 s on 16 vCPUs (AMD EPYC).", "Together these used 6.7 vCPU-minutes.", "Of these, the runs added for a study of the band edges with spin–orbit coupling (methods run: r²SCAN+SOC) used 3.2 vCPU-minutes.", "A calculation may also rest on runs that weren't added for it."]}}